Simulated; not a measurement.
{"formula": "C15H15NO2", "space_group": "P-1", "property": "spin–orbit splittings at the band edges", "method": {"name": "r²SCAN with spin–orbit coupling", "program": "dft", "known_error": "In our tests on 11 semiconductors with no atom heavier than tellurium, r²SCAN's split-off energies were typically 5% under the measured ones (in Carrier and Wei, arXiv:cond-mat/0403409), while its gaps are usually too narrow, and its spin splittings have had only one test against measurement (Sakano et al., arXiv:1205.3005)."}, "notes": ["The bands, and so the gap, were made self-consistent with spin–orbit coupling, with no atom moved.", "The crystal has an inversion, which with time reversal keeps every level twofold, so no band's spins are split.", "Coordinates of k are in the reciprocal axes of the conventional cell."], "caution": "The crystal's structure or ground state is in some doubt; see the notes after the results.", "structure": {"cell": {"a": 7.467, "b": 8.308, "c": 10.453, "alpha": 80.01, "beta": 75.6, "gamma": 63.94}, "sites": [["C", "2i", 0.1179, 0.1302, 0.1839], ["C", "2i", 0.185, 0.9317, 0.2134], ["C", "2i", 0.1913, 0.8251, 0.1218], ["C", "2i", 0.2103, 0.209, 0.5897], ["C", "2i", 0.211, 0.3192, 0.6811], ["C", "2i", 0.2409, 0.8475, 0.3348], ["C", "2i", 0.243, 0.5309, 0.05], ["C", "2i", 0.2458, 0.6411, 0.148], ["C", "2i", 0.2857, 0.2441, 0.7953], ["C", "2i", 0.2866, 0.0184, 0.6259], ["C", "2i", 0.2965, 0.5623, 0.2706], ["C", "2i", 0.2963, 0.6634, 0.3626], ["C", "2i", 0.2967, 0.8999, 0.541], ["C", "2i", 0.3555, 0.9471, 0.747], ["C", "2i", 0.3561, 0.058, 0.8294], ["H", "2i", 0.0256, 0.7938, 0.7514], ["H", "2i", 0.0574, 0.5389, 0.5851], ["H", "2i", 0.0964, 0.1688, 0.0819], ["H", "2i", 0.1043, 0.5077, 0.0777], ["H", "2i", 0.1502, 0.8888, 0.0273], ["H", "2i", 0.1863, 0.0922, 0.4073], ["H", "2i", 0.2284, 0.1753, 0.1984], ["H", "2i", 0.2482, 0.5973, 0.9502], ["H", "2i", 0.2891, 0.3321, 0.8592], ["H", "2i", 0.3285, 0.4216, 0.2971], ["H", "2i", 0.3322, 0.5987, 0.4578], ["H", "2i", 0.3558, 0.7569, 0.5705], ["H", "2i", 0.3719, 0.3992, 0.0465], ["H", "2i", 0.4071, 0.8037, 0.7725], ["H", "2i", 0.4109, 0.0036, 0.9212], ["O", "2i", 0.1415, 0.4985, 0.6532], ["O", "2i", 0.1466, 0.2788, 0.4814], ["N", "2i", 0.2375, 0.9541, 0.4263]], "relaxed_in": "r²SCAN+rVV10", "starting_structure": "a measured one from the Crystallography Open Database"}, "values": {"r²SCAN_gap_without_the_coupling_eV": 1.71, "r²SCAN_gap_with_the_coupling_eV": 1.71, "valence_top_at": "near k = (−0.33, 0.33, 0.17)", "conduction_bottom_at": "zone-boundary point k = (0, 0.5, 0.5)", "valence_spin_splitting_meV": 0, "valence_spin_splitting_coefficient_α_eV_Å": 0, "conduction_spin_splitting_meV": 0, "conduction_spin_splitting_coefficient_α_eV_Å": 0}, "ground_state": {"method": "r²SCAN+rVV10", "program": "dft", "energy_above_hull_meV_per_atom": 159, "magnetic_order": "none"}, "notes_on_the_results": {"notes": ["Without the coupling, neither edge is a threefold level that lies clear of the other bands, so no split-off energy is given.", "The remaining notes are on the crystal's structure and ground state.", "In our tests on crystals of molecules, so narrow a gap in r²SCAN+rVV10 was typically 25 to 40% narrower than HSE06's, which may itself be too narrow."]}, "run_times": {"this_property": ["r²SCAN single point, 2 runs (66 atoms): 6 s (18 k-points) and 34 s (75 k-points) on 16 vCPUs (Intel Xeon).", "r²SCAN single point with band energies, 2 runs (66 atoms, 18 k-points): 8 s (bands at 38 k-points) and 28 s (bands at 94 k-points) on 16 vCPUs.", "r²SCAN+SOC single point with band energies (66 atoms, 18 k-points, with a search for the band edges over many further k-points): 17 s on 16 vCPUs (AMD EPYC).", "Together these used 25 vCPU-minutes."]}}